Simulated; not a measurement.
{"formula": "Cs5Ce2Cl12", "space_group": "C2/m", "property": "relaxed structure and formation energy", "method": {"name": "r²SCAN+U (U = 1 eV on Ce)", "program": "dft", "known_error": "On oxides and halides of Ce and uranium in our tests, it missed measured formation enthalpies by 0.04 eV per atom on average."}, "notes": ["A learned potential took the relaxation's first steps, and DFT finished it. No distortion of lower symmetry was looked for, except any that an order of spins or orbitals brings, so the crystal may be unstable against one.", "The hull is built from a list of measured and predicted phases of these elements, in the same method. Most of those were relaxed by a learned potential and then loosely by DFT, which in a few left the potential's cell as it was.", "The energies of the metals with a U, and of O₂, F₂ and Cl₂, each have a shift that is fitted to measured formation enthalpies.", "A label such as Cs1 counts that element's sites, in the structure's order.", "The formation energy is relative to bcc Cs, Ce's fitted energy and Cl₂'s fitted energy.", "Our list of phases has no other structure of this formula, so none was compared.", "The electrons with a U may settle in several states, and this is the lowest that a search found in this cell. The moment on Ce is the spin alone, without the orbital moment, which opposes the spin and is usually larger.", "r²SCAN+U can choose the wrong magnetic order, or give one to a crystal that really has none."], "caution": "Some of these results are doubtful; see the notes after them.", "values": {"formation_energy_eV_per_atom": -2.344, "energy_above_hull_meV_per_atom": 71, "band_gap_eV": 0.0, "states_at_fermi_level_per_eV_per_atom": 0.59, "unenhanced_sommerfeld_coefficient_mJ_per_K2_per_mol_of_atoms": 1.39, "density_g_per_cm3": 3.3, "volume_Å3_per_atom": 36.31, "magnetic_order": "ferromagnetic", "kind_of_order_is_decided_in_this_method": false, "net_moment_μB_per_formula_unit": 1.0, "dimensions_of_bonding": 3, "is_polar": false, "nearest_neighbours_Å": {"Ce–Cl": 2.75, "Cs–Cl": 3.35}, "neighbours": {"Cs1": "6 Cl at 3.38 Å", "Cs2": "10 Cl at 3.41 to 3.98 Å", "Cs3": "6 Cl at 3.35 to 3.86 Å", "Ce": "8 Cl at 2.75 to 2.97 Å", "Cl1": "2 Ce at 2.94 Å (116° apart) and 2 Cs at 3.38 and 3.41 Å", "Cl2": "2 Ce at 2.97 Å (116° apart) and 3 Cs (1 at 3.50, 1 at 3.58 and 1 at 3.63 Å)", "Cl3": "1 Ce at 2.76 Å and 4 Cs at 3.38 to 3.98 Å", "Cl4": "1 Ce at 2.75 Å and 3 Cs (1 at 3.35, 1 at 3.43 and 1 at 3.95 Å)"}, "lowest_mixture_of_other_formulas": [{"formula": "Cs3CeCl6", "space_group": "C2/c", "share_of_atoms": 0.526, "formation_energy_eV_per_atom": -2.489, "structure_is_by_analogy": true}, {"formula": "Cs2CeCl6", "space_group": "P-3m1", "share_of_atoms": 0.474, "formation_energy_eV_per_atom": -2.333, "structure_is_from": "the Materials Project"}], "energy_above_that_mixture_meV_per_atom": 71}, "structure": {"cell": {"a": 16.486, "b": 10.033, "c": 8.51, "beta": 101.4}, "sites": [["Cs", "2a", 0, 0, 0], ["Cs", "4i", 0.2509, 0, 0.5154], ["Cs", "4i", 0.3643, 0, 0.9844], ["Ce", "4h", 0, 0.2489, 0.5], ["Cl", "4i", 0.0696, 0, 0.6519], ["Cl", "4i", 0.4699, 0, 0.6652], ["Cl", "8j", 0.1035, 0.204, 0.2872], ["Cl", "8j", 0.1472, 0.2983, 0.7069]], "relaxed_in": "r²SCAN+U (U = 1 eV on Ce)", "before_relaxation": {"source": "a calculated one from the Alexandria database", "space_group": "C2/m", "cell": {"a": 16.699, "b": 10.18, "c": 8.529, "beta": 100.73}, "sites": [["Cs", "2a", 0, 0, 0], ["Cs", "4i", 0.2488, 0, 0.5054], ["Cs", "4i", 0.366, 0, 0.9878], ["Ce", "4h", 0, 0.2486, 0.5], ["Cl", "4i", 0.0697, 0, 0.6489], ["Cl", "4i", 0.468, 0, 0.6636], ["Cl", "8j", 0.1015, 0.2046, 0.2843], ["Cl", "8j", 0.1441, 0.2969, 0.7064]]}}, "notes_on_the_results": {"notes": ["The states at the Fermi level are averaged over about 0.1 eV. Its bands overlap so little that this average may be what gives it most of them, so they and the Sommerfeld coefficient are only rough.", "Through its 8 Cl, Ce shares edges with 2 Ce. That count leaves out Cs.", "The magnetic order is undecided, since the lowest states are too close to rank with confidence.", "Occupations of the f shells' natural orbitals, out of 1 for each spin, with U = 1 eV on Ce: Ce, majority 0.52, 0.08, 0.06, 0.03 × 2, 0.02 × 2 and minority 0.06, 0.04, 0.03 × 2, 0.02 × 2, 0.01.", "Any gap is under 0.05 eV, as the valence and conduction bands touch or nearly do. They are at most 0.02 eV apart.", "The crystal comes out as a metal with its U, which suits insulators: a U favours moments, and an order of charges or orbitals that would open a gap can be missed."]}, "run_times": {"relaxation_and_ground_state": ["The learned potential PET-MAD, first guess at the structure, which DFT may not use (19 atoms): 11 s on 4 vCPUs (Intel Xeon).", "r²SCAN+U single point, 5 runs (19 atoms): from 41 s (9 k-points, spin-polarised, light settings) to 98 s (18 k-points, spin-polarised) on 4 vCPUs (Intel Xeon), summing to 5.3 min.", "r²SCAN+U single point, 15 runs (spin-polarised, light settings): from 21 s (19 atoms, 32 k-points) to 97 s (38 atoms, 24 k-points) on 16 vCPUs (Intel Xeon), summing to 14 min.", "r²SCAN+U search for the lowest filling of the orbitals, 2 runs (19 atoms, 6 k-points, spin-polarised, light settings): 48 s to 3.5 min each on 4 vCPUs (Intel Xeon).", "r²SCAN+U relaxation, 4 runs (spin-polarised): from 3.2 min (19 atoms, 135 k-points, 2 steps) to 21 min (38 atoms, 72 k-points, 2 steps) on 16 vCPUs (Intel Xeon), summing to 35 min.", "r²SCAN+U single point with band energies, 2 runs (19 atoms, 144 k-points, spin-polarised): 2.8 min (bands at 47 k-points) and 3.5 min (bands at 118 k-points) on 16 vCPUs (Intel Xeon).", "Together these used 16 vCPU-hours."]}}